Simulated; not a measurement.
{"formula": "Cs2CdGe3S8", "space_group": "P2_12_12_1", "property": "the gap in a hybrid made for molecules, with unscreened exchange at long range", "method": {"name": "a long-range corrected hybrid, starting from the crystal as relaxed in r²SCAN+rVV10", "program": "dft", "settings": {"hybrid": "CAM-B3LYP"}, "run_in": "CAM-B3LYP", "as_run": ["The DFT code calculated the crystal as relaxed in r²SCAN+rVV10, with no atom moved, in CAM-B3LYP, which has 19% exact exchange at short range and 65% at long range, with parameters fitted to molecules."], "in_general": "CAM-B3LYP (Yanai et al., 2004) and LC-ωPBE (Vydrov and Scuseria, 2006) lack a crystal's screening. Spin–orbit coupling and zero-point motion are left out. Allowing for those, in our tests CAM-B3LYP's gaps were 1 to 3 eV too wide in semiconductors and main-group oxides, and LC-ωPBE's 4 to 5, reaching 5 and 7 with partly filled d shells. CAM-B3LYP was within about 1 eV in alkali halides and alkaline-earth fluorides. The DFT code gives the levels and the moments. Our own scripts find the band edges, taking levels between the k-mesh's points from a like hybrid of shorter range."}, "notes": ["The DFT code calculated the crystal as relaxed in r²SCAN+rVV10, with no atom moved, in CAM-B3LYP, which has 19% exact exchange at short range and 65% at long range, with parameters fitted to molecules."], "structure": {"cell": {"a": 7.422, "b": 12.317, "c": 17.122}, "sites": [["Cs", "4a", 0.2314, 0.1901, 0.3485], ["Cs", "4a", 0.2466, 0.1273, 0.9469], ["Cd", "4a", 0.026, 1, 0.6527], ["Ge", "4a", 0.0258, 0.5291, 0.3455], ["Ge", "4a", 0.2339, 0.5503, 0.6762], ["Ge", "4a", 0.2398, 0.5582, 0.017], ["S", "4a", 0.0025, 0.1216, 0.7713], ["S", "4a", 0.0056, 0.4186, 0.2383], ["S", "4a", 0.0088, 0.1201, 0.5319], ["S", "4a", 0.0095, 0.4094, 0.4477], ["S", "4a", 0.2137, 0.1309, 0.1506], ["S", "4a", 0.2153, 0.3744, 0.6377], ["S", "4a", 0.2317, 0.382, 0.0539], ["S", "4a", 0.2369, 0.3696, 0.8428]], "relaxed_in": "r²SCAN+rVV10", "starting_structure": "a measured one from the Crystallography Open Database"}, "values": {"band_gap_by_CAM-B3LYP_in_eV": 6.16}, "notes_on_the_results": {"notes": ["Band gap (CAM-B3LYP): 6.16 eV, direct, at Γ. The valence bands are as high at a point near k = (0, 0.22, 0), to within 0.01 eV. r²SCAN+rVV10's own gap is 2.69 eV, and direct, at a point near k = (0, 0.22, 0). Here k is in the reciprocal axes of the conventional cell."]}, "run_times": {"this_calculation": ["CAM-B3LYP single point (56 atoms, 4 k-points): 3.9 min on 32 vCPUs (AMD EPYC).", "The DFT code, double-range-separated hybrid single point with band energies (56 atoms, 4 k-points, bands at 8 k-points): 57 min on 32 vCPUs (AMD EPYC).", "Together these used 33 vCPU-hours."]}}